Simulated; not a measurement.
{"formula": "Mg5CuZn4", "space_group": "P4/mmm", "property": "relaxed structure and formation energy", "method": {"name": "r²SCAN", "program": "dft", "known_error": "On alloys and other crystals with few anions or none in our tests, it missed measured formation enthalpies by 0.05 eV per atom and volumes by 1.5% on average. Its competing phases and elements may have used any of our builds. Put on one zero, their energies agreed within 0.13 meV per atom in nine of ten, but about one magnetic run in fifty ended in another state."}, "notes": ["A learned potential took the relaxation's first steps, and DFT finished it. No distortion of lower symmetry was looked for, except any that an order of spins or orbitals brings, so the crystal may be unstable against one.", "The hull is built from a list of measured and predicted phases of these elements, in the same method. Most of those were relaxed by a learned potential and then loosely by DFT, which in a few left the potential's cell as it was.", "In our tests the cohesive energies of 22 transition metals missed by 0.4 eV per atom on average, and a compound carries its elements' errors in proportion.", "The states at the Fermi level are averaged over about 0.1 eV.", "A label such as Mg1 counts that element's sites, in the structure's order.", "The formation energy is relative to hcp Mg, fcc Cu and hcp Zn.", "Our list of phases has no other structure of this formula, so none was compared."], "structure": {"cell": {"a": 3.215, "c": 16.33}, "sites": [["Mg", "1a", 0, 0, 0], ["Mg", "2g", 0, 0, 0.2048], ["Mg", "2g", 0, 0, 0.4082], ["Cu", "1d", 0.5, 0.5, 0.5], ["Zn", "2h", 0.5, 0.5, 0.1025], ["Zn", "2h", 0.5, 0.5, 0.3078]], "relaxed_in": "r²SCAN", "before_relaxation": {"source": "a calculated one from the Alexandria database", "space_group": "P4/mmm", "cell": {"a": 3.255, "c": 16.604}, "sites": [["Mg", "1a", 0, 0, 0], ["Mg", "2g", 0, 0, 0.2024], ["Mg", "2g", 0, 0, 0.4085], ["Cu", "1d", 0.5, 0.5, 0.5], ["Zn", "2h", 0.5, 0.5, 0.1008], ["Zn", "2h", 0.5, 0.5, 0.3058]]}}, "values": {"formation_energy_eV_per_atom": -0.071, "energy_above_hull_meV_per_atom": 73, "cohesive_energy_eV_per_atom": 1.9, "band_gap_eV": 0.0, "states_at_fermi_level_per_eV_per_atom": 0.31, "unenhanced_sommerfeld_coefficient_mJ_per_K2_per_mol_of_atoms": 0.72, "density_g_per_cm3": 4.39, "volume_Å3_per_atom": 16.88, "magnetic_order": "none", "dimensions_of_bonding": 3, "is_polar": false, "nearest_neighbours_Å": {"Mg–Cu": 2.72, "Mg–Zn": 2.8}, "neighbours": {"Mg1": "8 Zn at 2.82 Å and 4 Mg at 3.22 Å", "Mg2": "8 Zn (4 at 2.82 and 4 at 2.83 Å) and 4 Mg at 3.22 Å", "Mg3": "4 Cu at 2.72 Å, 4 Zn at 2.80 Å and 5 Mg (1 at 3.00 and 4 at 3.22 Å)", "Cu": "8 Mg at 2.72 Å and 2 Zn at 3.14 Å", "Zn1": "8 Mg at 2.82 Å and 4 Zn at 3.22 Å", "Zn2": "8 Mg (4 at 2.80 and 4 at 2.83 Å), 1 Cu at 3.14 Å and 4 Zn at 3.22 Å"}, "shortest_distances_of_other_pairs_Å": {"Cu–Cu": 3.22}, "lowest_mixture_of_other_formulas": [{"formula": "Mg2CuZn3", "space_group": "R-3m", "share_of_atoms": 0.6, "formation_energy_eV_per_atom": -0.198, "structure_is_from": "Alexandria"}, {"formula": "Mg", "share_of_atoms": 0.25}, {"formula": "MgZn2", "space_group": "P6_3/mmc", "share_of_atoms": 0.15, "formation_energy_eV_per_atom": -0.165, "structure_is_from": "the Materials Project"}], "energy_above_that_mixture_meV_per_atom": 73}, "notes_on_the_results": {"notes": ["No lower state came from starting with parallel spins."]}, "run_times": {"relaxation_and_ground_state": ["The learned potential PET-MAD, first guess at the structure, which DFT may not use (10 atoms): 9 s on 4 vCPUs (AMD EPYC).", "r²SCAN single point, 5 runs (10 atoms): from 8 s (256 k-points, light settings) to 15 s (256 k-points, spin-polarised, light settings) on 4 vCPUs (AMD EPYC), summing to 58 s.", "r²SCAN relaxation, 2 runs (10 atoms): 7 s (256 k-points, 4 steps) and 16 s (484 k-points, 8 steps) on 16 vCPUs (AMD EPYC).", "r²SCAN single point with band energies (10 atoms, 288 k-points, bands at 145 k-points): 11 s on 16 vCPUs (AMD EPYC).", "Together these used 14 vCPU-minutes."]}}